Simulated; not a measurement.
{"formula": "BeZnGe2As4", "space_group": "I-4", "property": "orbital make-up of the electronic states", "method": {"name": "r²SCAN, with Löwdin's projections of the states", "program": "our DFT code", "known_error": "In our tests on 61 crystals, our DFT code and VASP agreed within 0.05 eV on a centre and 1 point on a share nine times in ten, but another choice of orbitals often changes a share by 10 to 60% of itself, and typically moves a centre by 0.1 eV, or by 0.3 for an early metal's d and 0.7 for a metal's p."}, "notes": ["Our DFT code projects the states on free atoms' orbitals, made orthogonal by Löwdin's method, and our own script averages over energy, so counts and shares are approximate.", "A shell's centre is the mean energy of the middle 80% of its filled states, over all its element's atoms, and its marks are the means around their 10% and 90% points. Its count includes its share of the bonds, so a formally empty shell has one too.", "In our tests against measurement (in arXiv:1505.05245 and arXiv:2007.11150), r²SCAN put the d states of Zn and Cd 1.6 to 3.2 eV too high.", "Energies are from the valence-band top, and states are counted down to −17 eV. A shell may have gaps between its marks, so its centre is a mean and needn't be a level. Weight in a distant band can pull a mark far out, and the centre too.", "The shares of the highest filled and the lowest empty state are means over any states that are degenerate with them. Those within 0.3 eV can differ, since a flatter band nearby can outweigh that state.", "The rest of the states lies in shells that aren't named, such as most elements' outer s, or in no orbital, as between the atoms. Most metals' empty p shells aren't projected on, so their neighbours' counts and shares take in part of that weight."], "structure": {"cell": {"a": 5.53, "c": 11.049}, "sites": [["Be", "2a", 0, 0, 0], ["Zn", "2c", 0, 0.5, 0.25], ["Ge", "2b", 0, 0, 0.5], ["Ge", "2d", 0, 0.5, 0.75], ["As", "8g", 0.2363, 0.2369, 0.12]], "relaxed_in": "r²SCAN", "starting_structure": "a calculated one from the Open Quantum Materials Database"}, "values": {"filled_shells": {"Zn 3d": {"electrons_per_atom": 10.0, "centre_eV": -7.02, "lower_mark_eV": -7.4, "upper_mark_eV": -6.7}, "Ge 4s": {"electrons_per_atom": 1.3, "centre_eV": -9.46, "lower_mark_eV": -13.1, "upper_mark_eV": -5.7}, "Ge 4p": {"electrons_per_atom": 2.4, "centre_eV": null, "lower_mark_eV": null, "upper_mark_eV": -1.8}, "As 4s": {"electrons_per_atom": 1.5, "centre_eV": -11.17, "lower_mark_eV": -13.0, "upper_mark_eV": -5.8}, "As 4p": {"electrons_per_atom": 3.7, "centre_eV": -3.18, "lower_mark_eV": -6.9, "upper_mark_eV": -1.0}}, "shares_within_0.3_eV_of_the_valence_band_top_percent": {"As 4p": 82, "Ge 4p": 8, "Zn 3d": 2, "As 4s": 1, "the rest": 8}, "shares_within_0.3_eV_of_the_conduction_band_bottom_percent": {"As 4p": 42, "Ge 4s": 25, "As 4s": 10, "Ge 4p": 7, "the rest": 15}, "shares_of_the_highest_filled_state_percent": {"As 4p": 84, "Ge 4p": 6, "Zn 3d": 2, "As 4s": 1, "the rest": 8}, "shares_of_the_lowest_empty_state_percent": {"As 4p": 35, "Ge 4s": 26, "As 4s": 15, "Ge 4p": 6, "the rest": 17}}, "ground_state": {"method": "r²SCAN", "program": "our DFT code", "energy_above_hull_meV_per_atom": 9, "magnetic_order": "none"}, "notes_on_the_results": {"notes": ["Part of Ge 4p lies far down, among the s bands, which pull its lower mark down to −11.5 eV, and can pull its centre too, which comes out at −4.67 eV, so neither is given as a value.", "The remaining notes are on the crystal's structure and ground state.", "At its size, the gap in r²SCAN is typically 20 to 40% too narrow, by our tests, and can be under half the real one."]}, "run_times": {"this_property": ["Our DFT code, r²SCAN single point with density of states (8 atoms, 5×5×5 k-mesh, 11×11×11 k-mesh for the density of states): 20 s on 16 vCPUs (AMD EPYC)."]}}